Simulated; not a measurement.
{"formula": "Sc8MnZn2", "space_group": "C2/m", "property": "plasma frequency and Fermi velocity", "method": {"name": "r²SCAN", "program": "The DFT code and BoltzTraP2 26.3.1", "known_error": "In our tests on 28 metals, its plasma frequencies missed the measured ones by 13% in the median and were mostly too high, most of all in the magnets Fe and FeSn, at 1.7 and 2.6 times the measured."}, "notes": ["BoltzTraP2 interpolated the bands from 1786 irreducible k-points. The sums over the Fermi surface are at 300 K, without spin–orbit coupling, averaged over magnetic domains. The plasma frequency is Drude's, unscreened. All electrons are taken to have one mean free path λ, which isn't calculated. Correlations that make electrons heavier are left out.", "These are the figures of the magnetic order that is given, and can change much with that order.", "The remaining notes are on the crystal's structure and ground state.", "r²SCAN can give a metal moments that are too large, or that the real one lacks, and can choose the wrong order."], "structure": {"cell": {"a": 16.041, "b": 4.83, "c": 6.49, "beta": 110.33}, "sites": [["Sc", "4i", 0.0934, 0, 0.4545], ["Sc", "4i", 0.1666, 0, 0.9629], ["Sc", "4i", 0.3097, 0, 0.7103], ["Sc", "4i", 0.4754, 0, 0.2239], ["Mn", "2a", 0, 0, 0], ["Zn", "4i", 0.3182, 0, 0.3038]], "relaxed_in": "r²SCAN", "starting_structure": "a calculated one from the Alexandria database"}, "values": {"plasma_frequency_eV": 1.21, "rms_fermi_velocity_1e5_m_per_s": 1.38, "resistivity_times_mean_free_path_1e-16_ohm_m2": 48.8, "lowest_plasma_frequency_eV": 1.06, "highest_plasma_frequency_eV": 1.33, "resistivity_times_mean_free_path_along_best_axis_1e-16_ohm_m2": 40.0, "resistivity_times_mean_free_path_along_worst_axis_1e-16_ohm_m2": 64.1}, "ground_state": {"method": "r²SCAN", "program": "dft", "energy_above_hull_meV_per_atom": 61, "magnetic_order": "antiferromagnetic"}, "notes_on_the_results": {"notes": ["The plasma frequency is 1.33 eV along b, 1.24 at 5° from c and 1.06 at 5° from the normal to the bc plane, with a root mean square of 1.21. On their own k-mesh, these sums have 0.64 states per eV and atom at the Fermi level.", "The resistivity times λ is 40.0 × 10⁻¹⁶ Ω m² along b, 47.8 at 8° from c and 64.1 at 8° from the normal to the bc plane, with a harmonic mean of 48.8."]}, "run_times": {"this_property": ["r²SCAN single point with band energies, 11 runs (22 atoms, 216 k-points, spin-polarised): from 1.9 min (bands at 218 k-points) to 3.1 min (bands at 446 k-points) on 16 vCPUs (AMD EPYC), summing to 29 min.", "BoltzTraP2, band interpolation and Boltzmann transport, 4 runs (22 atoms): from 5 s (26 bands, 82 irreducible k-points) to 20 s (28 bands, 1,786 irreducible k-points) on 4 vCPUs (AMD EPYC), summing to 38 s.", "Together these used 7.8 vCPU-hours."]}}